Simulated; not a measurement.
{"step": "Al(C2H5)3F* → Al(C2H5)3* + F*", "face": "Al₃Ta(110)", "about": "Part of a network of reactions for the thermal atomic layer deposition of Al3Ta on itself. The slab was cut from the crystal at rev-vdW-DF2's lattice (a = 3.846, c = 8.550 Å), and is 8.1 Å thick, with its lowest 57% of atoms held and Al outermost. In rev-vdW-DF2 it had the lowest surface energy of 23 endings of 9 low-index faces that aren't polar, each in its smallest cell, at chemical potentials midway between those of the film's equilibria with its two neighbouring solids. In rev-vdW-DF2's tests of this slab with Cl, CO and an adatom, a finer k-mesh than the energies' moved an energy of adsorption by up to 0.01 eV (0.7%), a wider cell (where the site was the same) by 0.01 eV (0.6%), and more held layers by 0.04 eV (2.3%), where the percentages are of those energies' mean size.", "method": "Plane-wave PAW DFT in our DFT code. rev-vdW-DF2 made the structures and vibrations, from starts that learned potentials proposed, and r²SCAN+rVV10, optB88-vdW and RPBE are single points on those structures. optB88-vdW is close kin to rev-vdW-DF2, so their agreement shows little, and RPBE has no dispersion, so it binds large fragments too weakly. A star marks what is adsorbed. Each fragment is alone in its cell on a clean face, where a film that grows is crowded and rough. Energies are electronic, with no zero-point energy unless they say so. The slab is Al66Ta18, with its lowest 48 atoms held, in a cell of 1.40 nm² by 27.5 Å, with a dipole correction. Its k-mesh is 2×2 shifted for structures and 3×3 for energies, which are extrapolated from a Gaussian smearing of 0.2 eV. Each energy had a search for lower electronic states. rev-vdW-DF2's also tested for a magnet, and the other methods have spin only where it found one. Wavenumbers are with the slab held still, so by the reduced mass the stretch of a bond to one of its atoms is too low, by up to about half where that atom is much the lighter. Reactants and products are each at their lowest found, and apart, from runs that aren't among those timed here. For a metal complex that any cycle doses, a whole silane, H2, O2, O3 and N2O, that is only among the forms in which it lands from the gas. Atoms count as bonded within 1.22 times the sum of their covalent radii plus 0.1 Å, and hollows of different stacking aren't told apart.", "search": "The learned potential PET-MAD began 18 scans and 40 guesses with the bonds half made, and refined the lowest, which it also tried at 24 other places. Another learned potential climbed from 32 copies of the lowest tops. DFT tried 2 of the lowest paths, and a lower one may exist. Moves between sites and conformers are taken to be faster than the step. One calculator jumped between all these structures, which is the likely cause of any warning on its trajectory's energy.", "known_errors": ["Against 15 barriers of small molecules on Ru, Rh, Ir and NiAl, derived from measurements (three are those of functionals that match molecular beams, one of them RPBE), the mean absolute error was 0.41 eV (46% of the mean size) in rev-vdW-DF2, 0.50 (55%) in r²SCAN+rVV10, 0.35 (39%) in optB88-vdW and 0.16 (18%) in RPBE. On average rev-vdW-DF2 put the 7 from the gas 0.56 eV (77%) too low, the 5 splittings on the surface 0.29 eV (31%) too low and the 3 recombinations 0.28 eV (22%) too high. In rev-vdW-DF2, 29 differences between them of over 0.2 eV (0.87 on average) were 58% off, and 86% had the right sign. So rev-vdW-DF2 missed our pass mark (0.2 eV and 25%, with differences under 50% off and 85% right in sign). RPBE met it. Trends between faces are barely tested. No measured case had a halogen, a precursor or a large ligand, or was on Mo or a silicide.", "In all 26 whole reactions that were checked against tabulated enthalpies (of metal halides, carbonyls and RuO₄), all four methods put the way from the gaseous precursor to the film too far uphill, by a mean 1.6 to 1.9 eV a molecule (47% to 57% of the mean size). Their spread doesn't show this error, and how it's shared among the steps is unknown.", "A random 162 steps were searched again on PET-MAD alone, about three times as hard and from another seed. In rev-vdW-DF2 its top was over 0.1 eV lower (about 14% of a typical barrier) in 24, and that much higher in 11. Only 10 of the lower ones were converged saddles that lead to the products, and those were at most 0.5 eV lower.", "As a test of the program alone, VASP made r²SCAN+rVV10 single points on the same structures for 1099 steps of smaller fragments without spin. Its barriers differed from our DFT code's by a mean 0.004 eV (0.6% of their mean size), and by at most 0.03."], "outcome": "On the lowest proposed path DFT couldn't converge this step's saddle, so the barrier is only an estimate, which may be too high or too low. The top is no stationary point: DFT relaxed it with its reacting coordinates held where PET-MAD's path was highest, and with springs on any other bond within the adsorbate that was about to part. Its distances from the slab were held too, as a first relaxation slid away from that point or was otherwise unsound. ", "reaction_energy_eV": {"rev-vdW-DF2": 0.08, "r²SCAN+rVV10": 0.0, "optB88-vdW": 0.26, "RPBE": 0.45, "range": "0.45 eV, 228% of their mean size (0.26 eV without RPBE)", "signs": "too near zero to tell"}, "in_rev-vdW-DF2": {"apart": {"Al(C2H5)3F*": "F to 1 Al", "Al(C2H5)3*": "Al to 2 Al and 1 Ta; C to 1 Al (×2)", "F*": "F to 2 Al"}, "at_the_top": {"bonds_to_the_slab_Å": {"F23–Al(s)": [1.89, 2.01]}, "own_bonds_Å": {"Al1–C2": 2.0, "C2–C5": 1.54, "Al1–C9": 1.97, "C9–C12": 1.54, "Al1–C16": 1.98, "C16–C19": 1.54}, "bader_charge_e": -1.1, "bader_charges_e": {"Al1": 2.22, "C2": -0.67, "C5": 0.03, "C9": -0.67, "C12": 0.03, "C16": -0.67, "C19": 0.03, "F23": -0.99}, "work_function_eV": {"clean": 4.01, "with_it": 3.93}, "largest_move_of_a_slab_atom_Å": 0.09, "wavenumbers_cm-1": "64i 29 40 46 53 56 64 72 85 89 117 121 153 177 193 207 214 247 270 310 349 474 535 594 616 625 704 877 888 897 907 930 938 973 980 986 1115 1173 1179 1207 1215 1219 1356 1356 1361 1384 1392 1412 1437 1441 1441 1449 1453 1456 2798 2850 2875 2892 2896 2900 2903 2927 2938 2946 2952 2960 2966 2967 2989"}}, "run_times": ["a search for a fragment's poses with the learned potential PET-MAD (107 atoms): 547 s on 16 vCPUs (AMD EPYC).", "a search for a step's saddles with the learned potential PET-MAD (107 atoms): 1,726 s on 16 vCPUs (Intel Xeon).", "rev-vdW-DF2 search for a saddle and its ends in our DFT code, with the learned potential PET-MAD choosing the steps, 3 runs (107 atoms): 447 to 6,069 s each on 16 vCPUs (AMD EPYC, Intel Xeon).", "rev-vdW-DF2 relaxation of a slab in our DFT code (84 atoms): 35 s on 16 vCPUs (AMD EPYC).", "rev-vdW-DF2 single point on a slab in our DFT code, with a search for lower electronic states, 3 runs (84 to 107 atoms): 17 to 598 s each on 16 vCPUs (AMD EPYC, Intel Xeon).", "r²SCAN+rVV10 single point on a slab in our DFT code, with a search for lower electronic states, 2 runs (84 to 107 atoms): 101 to 448 s each on 16 vCPUs (AMD EPYC, Intel Xeon).", "optB88-vdW single point on a slab in our DFT code, with a search for lower electronic states, 2 runs (84 to 107 atoms): 38 to 67 s each on 16 vCPUs (AMD EPYC).", "RPBE single point on a slab in our DFT code, with a search for lower electronic states, 2 runs (84 to 107 atoms): 43 to 77 s each on 16 vCPUs (AMD EPYC).", "searches for saddles and their ends with a learned potential, and not DFT (107 atoms): 21 s on one shared H100.", "rev-vdW-DF2 relaxation of a held top in our DFT code, with the learned potential PET-MAD choosing the steps, 2 runs (107 atoms): 55 to 102 s each on 16 vCPUs (AMD EPYC, Intel Xeon).", "rev-vdW-DF2 force constants of an adsorbate by finite differences in our DFT code, 4 runs (107 atoms): 579 to 1,764 s each on 16 vCPUs (Intel Xeon)."]}